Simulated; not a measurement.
{"formula": "LaZnFeSnO6", "space_group": "Pc", "property": "magnetic ordering temperature, exchange couplings and magnons", "method": {"name": "r²SCAN+U (U = 2.5 eV on Fe) fit to collinear orders' energies, with a classical Monte Carlo", "program": "The DFT code and UppASD 6.0.2", "known_error": "On oxides and fluorides with a U it was mostly too low, and came within a quarter of the measured ordering temperature for 7 of 9 in our first test but only 1 of 11 in a second, where it gave 0.1 to 2 times the measured one, and it was far too high for a ferromagnetic iodide."}, "notes": ["The couplings are from the energies of collinear orders, with the relaxed crystal held. 21 runs were made, in cells of up to 40 atoms. The k-meshes have 18 to 36 points.", "The magnons are from linear spin-wave theory without anisotropy.", "The Curie–Weiss temperature is much rougher than an ordering temperature, and can have the wrong sign where couplings compete.", "A coupling's neighbours are the number of such pairs that an atom of its first site has, on average.", "With the same couplings, quantum spins S would have mean-field and Curie–Weiss temperatures (S + 1)/S times as large as these classical ones.", "With a U the couplings and magnons may still be too strong. Classical spins order too low, which can hide that in the temperature.", "The values leave out spin–orbit coupling.", "The remaining notes are on the crystal's structure and ground state.", "In our tests on oxides, the gap in r²SCAN with a U missed measured ones by 0.5 eV on average, and was about as often too wide as too narrow.", "r²SCAN+U can choose the wrong magnetic order, or give one to a crystal that really has none."], "caution": "Some of these results are doubtful; see the notes after them.", "values": {"neel_temperature_K": 22, "mean_field_temperature_K": 34, "curie_weiss_temperature_K": -71, "model_keeps_the_order": true, "magnon_bandwidth_meV": 4.3, "fastest_magnon_speed_km_per_s": 2.5, "slowest_magnon_speed_km_per_s": 1.2, "mean_spins_with_what_they_induce_μB": {"Fe": 5.0}, "chief_couplings": [{"pair": "Fe–Fe", "distance_Å": 5.41, "neighbours": 2, "spins": "parallel", "J_meV": -1.38}, {"pair": "Fe–Fe", "distance_Å": 5.41, "neighbours": 2, "spins": "opposed", "J_meV": -1.31}, {"pair": "Fe–Fe", "distance_Å": 5.44, "neighbours": 2, "spins": "opposed", "J_meV": -1.53}, {"pair": "Fe–Fe", "distance_Å": 5.75, "neighbours": 2, "spins": "opposed", "J_meV": -2.19}, {"pair": "Fe–Fe", "distance_Å": 5.75, "neighbours": 2, "spins": "parallel", "J_meV": -1.08}, {"pair": "Fe–Fe", "distance_Å": 5.81, "neighbours": 2, "spins": "opposed", "J_meV": -1.81}, {"pair": "Fe–Fe", "distance_Å": 7.82, "neighbours": 2, "spins": "opposed", "J_meV": 0.02}, {"pair": "Fe–Fe", "distance_Å": 7.96, "neighbours": 2, "spins": "parallel", "J_meV": 0.09}]}, "structure": {"cell": {"a": 5.435, "b": 5.812, "c": 9.509, "beta": 124.7}, "sites": [["La", "2a", 0, 0.1948, 0], ["Zn", "2a", 0.4967, 0.1426, 0.4953], ["Fe", "2a", 0.7396, 0.2781, 0.2526], ["Sn", "2a", 0.2272, 0.2753, 0.7436], ["O", "2a", 0.0845, 0.0501, 0.3012], ["O", "2a", 0.3831, 0.4354, 0.2058], ["O", "2a", 0.4734, 0.0683, 0.6909], ["O", "2a", 0.5629, 0.2318, 0.0017], ["O", "2a", 0.8482, 0.2219, 0.4964], ["O", "2a", 0.9741, 0.455, 0.7988]], "relaxed_in": "r²SCAN+U (U = 2.5 eV on Fe)", "starting_structure": "a calculated one from the Alexandria database"}, "ground_state": {"method": "r²SCAN+U", "program": "dft", "energy_above_hull_meV_per_atom": 120, "magnetic_order": "antiferromagnetic"}, "notes_on_the_results": {"notes": ["They are fitted to E = −Σ J e·e over pairs of unit vectors, so a positive J favours parallel spins. There are 8 couplings, out to 8.0 Å, which take in those of longer bonds. The fit has no separate term for one bond within that reach, at 7.96 Å, so its coupling is either missing or taken in by others. The fit misses the energies by 0.01 meV per spin, where those energies span 14 meV per spin.", "All of one atom's couplings add up to: Fe +8.89 meV. In such a sum each counts as positive where it favours this order. In the model, parallel spins lie 14 meV per spin above this order, with the structure held.", "In the model this order is stable against every small turn, so no spiral, canting or other order lies lower.", "Couplings that oppose this order cancel 36% of those that favour it. The Monte Carlo's figure is sensitive to errors in that share."]}, "run_times": {"this_property": ["r²SCAN+U single point, 20 runs (spin-polarised): from 14 s (20 atoms, 36 k-points) to 36 s (40 atoms, 24 k-points) on 16 vCPUs (AMD EPYC), summing to 6.7 min.", "r²SCAN+U single point (20 atoms, 36 k-points, spin-polarised): 23 s on 4 vCPUs (AMD EPYC).", "UppASD, classical Heisenberg Monte Carlo temperature scan with the model's ground state and spin waves (4 spins and 32 couplings per cell, supercells of some thousands of spins): 14 s on 16 vCPUs (Intel Xeon).", "Together these used 1.9 vCPU-hours."]}}